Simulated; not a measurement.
{"formula": "Ca2Ni6SiP", "space_group": "R-3m", "property": "plasma frequency and Fermi velocity", "method": {"name": "r²SCAN", "program": "The DFT code and BoltzTraP2 26.3.1", "known_error": "In our tests on 28 metals, its plasma frequencies missed the measured ones by 13% in the median and were mostly too high, most of all in the magnets Fe and FeSn, at 1.7 and 2.6 times the measured."}, "notes": ["BoltzTraP2 interpolated the bands from 1024 irreducible k-points. The sums over the Fermi surface are at 300 K, without spin–orbit coupling. The plasma frequency is Drude's, unscreened. All electrons are taken to have one mean free path λ, which isn't calculated. Correlations that make electrons heavier are left out."], "structure": {"cell": {"a": 5.917, "c": 15.097}, "sites": [["Ca", "6c", 0, 0, 0.2914], ["Ni", "18h", 0.1346, 0.8654, 0.1193], ["Si", "3a", 0, 0, 0], ["P", "3b", 0, 0, 0.5]], "relaxed_in": "r²SCAN", "starting_structure": "a calculated one from the Alexandria database"}, "values": {"plasma_frequency_eV": 3.17, "rms_fermi_velocity_1e5_m_per_s": 3.59, "resistivity_times_mean_free_path_1e-16_ohm_m2": 18.7, "lowest_plasma_frequency_eV": 2.12, "highest_plasma_frequency_eV": 3.58, "resistivity_times_mean_free_path_along_best_axis_1e-16_ohm_m2": 14.8, "resistivity_times_mean_free_path_along_worst_axis_1e-16_ohm_m2": 39.7}, "ground_state": {"method": "r²SCAN", "program": "dft", "energy_above_hull_meV_per_atom": 90, "magnetic_order": "none"}, "notes_on_the_results": {"notes": ["The plasma frequency is 3.58 eV in the ab plane and 2.12 along c, with a root mean square of 3.17. On their own k-mesh, these sums have 0.46 states per eV and atom at the Fermi level.", "The resistivity times λ is 14.8 × 10⁻¹⁶ Ω m² in the ab plane and 39.7 along c, with a harmonic mean of 18.7."]}, "run_times": {"this_property": ["r²SCAN single point with band energies (10 atoms, 7×7×7 k-mesh, bands at 65 k-points): 22 s on 4 vCPUs (Intel Xeon).", "r²SCAN single point with band energies, 6 runs (10 atoms, 7×7×7 k-mesh): from 11 s (bands at 146 k-points) to 42 s (bands at 1,024 k-points) on 16 vCPUs, summing to 2.1 min.", "BoltzTraP2, band interpolation and Boltzmann transport, 4 runs (10 atoms): from 3 s (6 bands, 65 irreducible k-points) to 6 s (7 bands, 1,024 irreducible k-points) on 4 vCPUs (AMD EPYC), summing to 15 s.", "Together these used 36 vCPU-minutes."]}}